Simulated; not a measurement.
{"material": "amorphous SiO₂/largely crystalline HfO₂ with an oxide layer of 75% B and 25% Nb", "family": "dipole layers between amorphous silica and largely crystalline hafnia", "design": {"dopant": "Nb", "codopant": "B", "share": 75}, "added_cations_1e14_per_cm2": {"B": 5.44, "Nb": 1.81}, "method": "Learned potentials made this structure. NEP89 quenched the two films, and PET-MAD relaxed them, and then, with every mass set to 25 u, melted the middle of the stack at 5000 K, held it at 3200 K for 4.5 ps, cooled it to 1400 K in 9 ps and then to 100 K, and relaxed it. r²SCAN at 500 eV (PAW, Γ point, dipole correction) then relaxed it for up to 12 steps, towards 0.12 eV/Å. Atoms tagged 0 stayed where the potentials put them, and those tagged 2 moved as one body. The undoped stacks' and crystalline oxides' values were calculated beforehand in the DFT code, with the same PAW files. A threshold shift is the vacuum step of a blank, which is the same stack with a layer of HfO₂, less this stack's.", "check_against_measurements": "This method missed its check: for six elements, differences between mean shifts were 0.32 V off, where 0.25 was allowed and predicting no change gives 0.44. That supports a large change's direction, and not its size. The other quantities are unchecked. No measured shift was compared for B. No measured shift was compared for Nb.", "limits": "There is no silicon channel, gate metal or fixed charge, and the layer was put at the interface by hand. The potentials have no explicit long-range electrostatics. PET-MAD's energies favour large dipoles more than r²SCAN's do, so it probably exaggerates differences between layers. The slab's free faces can set its gap. The melt's height is fixed by an assumed volume for each oxide, which the added thickness mostly repeats.", "note": "This is one small glass. Its step scatters from glass to glass by 0.6 to 1.2 V, depending on the layer, so only the mean of many is a prediction. A state's shares are as the DFT code divides it among the atoms, and another division would give other shares.", "zero_of_the_shifts": "The blank only adds HfO₂ to HfO₂, which should shift nothing, yet its vacuum step lies 0.26 ± 0.05 V from that of the stack with no layer, for an unknown cause. So the zero of these shifts is unsure by about that much, and those from the blank were mostly more negative than the measured ones. This layer's mean shift is negative from the blank and positive from the stack with no layer, so the calculation doesn't show which way it moves a threshold.", "threshold_shift_of_all_cells_V": {"mean": -0.099, "standard_error": 0.079, "cells": 126, "mean_from_the_stack_with_no_layer": 0.168}, "r2SCAN": {"vacuum_step_hafnia_less_silica_eV": -1.15, "slab_gap_eV": 3.372, "highest_filled_state_shares": {"Si": 0.0, "O": 0.95, "Hf": 0.02, "B": 0.03, "Nb": 0.0}, "lowest_empty_state_shares": {"Si": 0.0, "O": 0.33, "Hf": 0.09, "B": 0.01, "Nb": 0.58}, "threshold_shift_V": -0.645, "largest_force_left_eV_per_angstrom": 0.118, "dopants": {"B": {"effective_coordination_number": 2.94, "oxygen_bond_angstrom": 1.374, "share_of_its_oxygens_on_Si": 0.0, "share_of_its_oxygens_on_Hf": 0.82}, "Nb": {"effective_coordination_number": 4.41, "oxygen_bond_angstrom": 1.906, "share_of_its_oxygens_on_Si": 0.0, "share_of_its_oxygens_on_Hf": 0.67}}, "Si_O_Si_bridges": 48, "oxygens_on_one_Si": 0, "O_O_bonds": 0}, "structure_from_the_learned_potentials": {"cell_angstrom": [10.5, 10.5, 29.0], "elements": "Si O O Si O O Si O O O O O O O O O O O Si Si O Si O O O O Si Si O O Si O O Si Si O Si O Si Si O O O O Si Si O O O O O O O Si Si O O O Si Si Si O O Si O O O Si O O O Si O O O O Hf O O O O Hf O O O O Hf O O O O O O Hf O Hf O O Hf O O O O Hf Hf Hf Hf Hf O Hf Hf Hf Hf O Hf Hf Hf O Hf O O O O Hf O Hf O O O O O O O O O O Hf O O Hf O Hf O O O B Nb Nb B O B B O O O O B O O B O O O O O O", "tags": "0010011010001101100100001001101110110010011110000110110111001001011101011112112111121122221212222122122211212111212211221112211122121222112221121111111111111111111111", "positions_angstrom": [[9.808, 4.388, 6.081], [6.827, 3.411, 7.874], [9.664, 6.583, 12.17], [0.954, 9.727, 6.528], [6.502, 7.398, 5.532], [4.895, 6.755, 9.975], [2.996, 4.515, 9.248], [2.878, 5.903, 8.437], [8.646, 7.585, 9.858], [0.759, 0.532, 5.542], [5.803, 4.938, 6.084], [9.678, 7.114, 7.536], [5.36, 5.552, 12.319], [4.372, 1.013, 11.625], [9.866, 4.404, 7.695], [3.023, 8.307, 9.355], [9.703, 1.23, 12.014], [4.779, 7.23, 7.369], [6.358, 0.833, 6.516], [8.703, 0.19, 11.246], [8.28, 4.0, 5.686], [10.03, 7.358, 5.973], [0.396, 3.266, 5.588], [7.738, 0.859, 7.415], [6.316, 4.454, 10.2], [0.888, 8.255, 5.847], [6.811, 3.658, 6.278], [9.688, 7.828, 11.113], [2.389, 9.885, 11.296], [4.859, 0.7, 7.232], [10.45, 4.007, 9.131], [3.681, 6.187, 15.478], [6.064, 2.894, 12.285], [3.263, 0.778, 7.666], [5.825, 3.365, 9.118], [3.256, 4.904, 10.828], [3.914, 7.117, 8.712], [10.159, 9.804, 7.55], [5.896, 1.534, 11.388], [6.037, 6.415, 6.727], [4.265, 3.652, 8.693], [10.493, 3.819, 12.257], [5.971, 1.915, 9.806], [1.567, 3.845, 9.058], [4.222, 6.126, 11.316], [0.844, 1.93, 6.393], [7.196, 6.24, 7.886], [6.655, 10.052, 5.535], [10.175, 5.834, 5.406], [1.763, 1.909, 11.394], [9.855, 5.152, 10.12], [2.39, 1.992, 6.956], [0.775, 7.922, 10.699], [2.921, 0.856, 10.893], [7.415, 8.677, 5.929], [9.149, 9.213, 11.743], [10.075, 2.669, 9.97], [3.133, 0.949, 9.279], [9.21, 0.554, 8.062], [8.287, 7.394, 8.304], [0.193, 2.382, 11.455], [6.299, 2.237, 5.671], [8.869, 8.301, 5.285], [2.312, 8.37, 10.826], [10.222, 1.77, 7.593], [7.992, 4.67, 12.171], [7.138, 0.509, 11.64], [6.45, 4.399, 11.818], [7.6, 8.695, 7.572], [8.942, 0.288, 9.634], [2.43, 9.941, 7.196], [9.509, 5.032, 11.717], [6.23, 2.337, 18.73], [6.249, 7.953, 19.894], [8.017, 2.592, 16.276], [6.29, 9.04, 23.704], [6.076, 2.007, 16.57], [0.793, 8.497, 18.861], [2.791, 9.043, 23.706], [9.738, 0.182, 20.007], [3.038, 7.811, 19.55], [7.901, 6.534, 19.437], [6.333, 5.39, 20.098], [4.536, 6.637, 21.701], [9.804, 5.92, 19.882], [2.573, 9.108, 16.251], [4.534, 2.64, 23.278], [9.788, 6.601, 23.662], [1.038, 9.362, 21.892], [2.788, 3.788, 23.715], [2.14, 3.746, 15.788], [6.285, 1.347, 23.648], [4.559, 4.728, 18.235], [2.788, 10.477, 22.172], [1.03, 1.392, 21.693], [6.29, 10.478, 22.176], [4.534, 1.387, 21.692], [7.518, 5.927, 17.576], [9.789, 10.481, 22.178], [9.79, 9.045, 23.71], [9.627, 2.752, 19.676], [4.539, 9.36, 21.886], [8.038, 1.391, 21.696], [4.54, 7.894, 23.282], [5.381, 5.523, 16.305], [9.842, 9.598, 18.013], [1.035, 2.639, 23.282], [4.57, 6.45, 19.561], [6.283, 3.788, 23.705], [1.226, 6.62, 19.514], [8.03, 1.602, 19.604], [0.782, 1.604, 19.694], [8.041, 7.894, 23.283], [4.613, 9.534, 18.03], [6.286, 5.228, 22.181], [2.787, 5.229, 22.188], [2.666, 9.505, 18.51], [8.899, 7.992, 14.698], [1.039, 7.896, 23.287], [9.786, 1.349, 23.653], [1.458, 6.871, 14.522], [2.616, 0.293, 20.037], [2.18, 9.572, 14.012], [9.788, 5.231, 22.189], [8.041, 6.64, 21.7], [3.233, 7.923, 14.426], [8.232, 8.638, 19.048], [5.914, 0.423, 15.397], [8.039, 4.114, 21.895], [8.042, 9.362, 21.89], [1.49, 6.069, 17.583], [2.788, 6.6, 23.659], [10.109, 5.174, 15.606], [2.784, 1.346, 23.643], [1.037, 4.115, 21.9], [6.291, 6.598, 23.653], [8.481, 6.337, 15.802], [2.08, 2.869, 18.727], [4.533, 4.111, 21.89], [8.036, 2.642, 23.282], [9.785, 3.79, 23.715], [4.214, 2.987, 18.995], [3.945, 1.961, 17.364], [1.034, 6.642, 21.705], [2.1, 0.886, 15.525], [9.062, 1.99, 16.841], [1.416, 5.565, 15.811], [1.813, 2.209, 16.782], [5.756, 9.575, 15.429], [4.985, 8.853, 14.568], [5.315, 8.552, 17.432], [2.206, 10.032, 15.273], [9.954, 9.867, 15.975], [6.308, 8.851, 16.516], [9.499, 7.82, 16.928], [5.439, 3.613, 15.804], [9.486, 8.629, 15.718], [6.758, 10.357, 19.95], [5.033, 7.21, 17.669], [7.034, 9.052, 19.647], [10.387, 2.369, 16.723], [2.826, 5.342, 20.093], [6.749, 5.97, 15.005], [1.096, 0.451, 17.99], [3.238, 7.376, 11.935], [8.704, 0.942, 17.756]]}, "structure_after_r2SCAN": {"cell_angstrom": [10.5, 10.5, 29.0], "elements": "Si O O Si O O Si O O O O O O O O O O O Si Si O Si O O O O Si Si O O Si O O Si Si O Si O Si Si O O O O Si Si O O O O O O O Si Si O O O Si Si Si O O Si O O O Si O O O Si O O O O Hf O O O O Hf O O O O Hf O O O O O O Hf O Hf O O Hf O O O O Hf Hf Hf Hf Hf O Hf Hf Hf Hf O Hf Hf Hf O Hf O O O O Hf O Hf O O O O O O O O O O Hf O O Hf O Hf O O O B Nb Nb B O B B O O O O B O O B O O O O O O", "tags": "0010011010001101100100001001101110110010011110000110110111001001011101011112112111121122221212222122122211212111212211221112211122121222112221121111111111111111111111", "positions_angstrom": [[9.808, 4.388, 6.081], [6.827, 3.411, 7.874], [9.684, 6.605, 12.118], [0.954, 9.727, 6.528], [6.502, 7.398, 5.532], [4.877, 6.753, 9.976], [2.984, 4.503, 9.225], [2.878, 5.903, 8.437], [8.616, 7.597, 9.857], [0.759, 0.532, 5.542], [5.803, 4.938, 6.084], [9.678, 7.114, 7.536], [5.317, 5.545, 12.284], [4.348, 1.069, 11.631], [9.866, 4.404, 7.695], [3.015, 8.313, 9.322], [9.67, 1.26, 12.017], [4.779, 7.23, 7.369], [6.358, 0.833, 6.516], [8.681, 0.212, 11.248], [8.28, 4.0, 5.686], [10.03, 7.358, 5.973], [0.396, 3.266, 5.588], [7.738, 0.859, 7.415], [6.326, 4.465, 10.192], [0.888, 8.255, 5.847], [6.811, 3.658, 6.278], [9.667, 7.864, 11.094], [2.433, 9.885, 11.267], [4.859, 0.7, 7.232], [10.452, 4.007, 9.125], [3.414, 5.932, 15.194], [6.078, 2.916, 12.277], [3.263, 0.778, 7.666], [5.826, 3.374, 9.12], [3.233, 4.871, 10.808], [3.914, 7.117, 8.712], [10.159, 9.804, 7.55], [5.882, 1.556, 11.392], [6.037, 6.415, 6.727], [4.265, 3.652, 8.693], [10.495, 3.84, 12.246], [5.959, 1.927, 9.809], [1.562, 3.825, 9.027], [4.181, 6.103, 11.29], [0.844, 1.93, 6.393], [7.196, 6.24, 7.886], [6.655, 10.052, 5.535], [10.175, 5.834, 5.406], [1.736, 1.904, 11.378], [9.86, 5.159, 10.101], [2.39, 1.992, 6.956], [0.732, 7.992, 10.616], [2.914, 0.872, 10.885], [7.415, 8.677, 5.929], [9.122, 9.236, 11.736], [10.057, 2.681, 9.969], [3.134, 0.963, 9.273], [9.21, 0.554, 8.062], [8.287, 7.394, 8.304], [0.174, 2.394, 11.455], [6.299, 2.237, 5.671], [8.869, 8.301, 5.285], [2.274, 8.39, 10.771], [10.222, 1.77, 7.593], [7.99, 4.718, 12.155], [7.114, 0.518, 11.632], [6.446, 4.426, 11.813], [7.6, 8.695, 7.572], [8.936, 0.302, 9.636], [2.43, 9.941, 7.196], [9.514, 5.055, 11.697], [5.957, 2.079, 18.373], [6.0, 7.74, 19.573], [7.757, 2.322, 15.929], [6.06, 8.836, 23.377], [5.815, 1.76, 16.225], [0.555, 8.276, 18.557], [2.561, 8.839, 23.379], [9.502, -0.027, 19.685], [2.808, 7.585, 19.207], [7.678, 6.316, 19.134], [6.104, 5.179, 19.778], [4.306, 6.434, 21.374], [9.576, 5.693, 19.576], [2.22, 8.859, 15.978], [4.304, 2.436, 22.951], [9.558, 6.397, 23.336], [0.808, 9.158, 21.566], [2.558, 3.584, 23.388], [1.885, 3.472, 15.44], [6.056, 1.143, 23.322], [4.318, 4.459, 17.936], [2.558, 10.273, 21.845], [0.8, 1.188, 21.366], [6.06, 10.274, 21.849], [4.304, 1.183, 21.365], [7.274, 5.674, 17.298], [9.559, 10.278, 21.852], [9.56, 8.841, 23.383], [9.37, 2.533, 19.34], [4.309, 9.156, 21.56], [7.808, 1.187, 21.369], [4.31, 7.69, 22.955], [5.106, 5.249, 16.018], [9.598, 9.37, 17.716], [0.806, 2.436, 22.956], [4.336, 6.213, 19.241], [6.053, 3.584, 23.378], [0.993, 6.392, 19.183], [7.78, 1.385, 19.273], [0.533, 1.398, 19.37], [7.811, 7.69, 22.956], [4.357, 9.29, 17.649], [6.056, 5.024, 21.855], [2.557, 5.025, 21.861], [2.427, 9.282, 18.191], [8.606, 7.761, 14.414], [0.809, 7.692, 22.961], [9.556, 1.145, 23.326], [1.189, 6.551, 14.2], [2.401, 0.101, 19.701], [1.703, 9.211, 13.744], [9.558, 5.027, 21.862], [7.811, 6.436, 21.374], [2.92, 7.678, 14.209], [7.999, 8.416, 18.755], [5.674, 0.186, 15.046], [7.809, 3.91, 21.568], [7.812, 9.159, 21.563], [1.226, 5.807, 17.266], [2.558, 6.397, 23.332], [9.822, 4.916, 15.323], [2.554, 1.142, 23.316], [0.807, 3.911, 21.574], [6.061, 6.394, 23.326], [8.215, 6.099, 15.533], [1.82, 2.647, 18.384], [4.304, 3.907, 21.563], [7.806, 2.438, 22.956], [9.556, 3.587, 23.388], [3.938, 2.704, 18.662], [3.66, 1.676, 17.028], [0.804, 6.438, 21.378], [1.749, 0.604, 15.174], [8.811, 1.741, 16.508], [1.14, 5.271, 15.499], [1.557, 1.934, 16.435], [5.483, 9.344, 15.094], [4.65, 8.652, 14.271], [5.076, 8.299, 17.082], [1.779, 9.737, 14.973], [9.707, 9.633, 15.662], [6.056, 8.593, 16.154], [9.222, 7.601, 16.64], [5.14, 3.354, 15.473], [9.206, 8.404, 15.418], [6.521, 10.138, 19.63], [4.8, 6.964, 17.348], [6.793, 8.828, 19.338], [10.136, 2.125, 16.404], [2.587, 5.126, 19.771], [6.494, 5.701, 14.742], [0.848, 0.227, 17.678], [3.136, 7.325, 11.863], [8.461, 0.707, 17.443]]}, "run_times": ["melt and quench of 2 cells with the learned potential PET-MAD, 64 runs (166 atoms): 2,622 to 7,358 s each on 4 vCPUs (AMD EPYC, Intel Xeon).", "r²SCAN relaxation, 128 runs (166 atoms): 108 to 1,376 s each on 16 vCPUs (AMD EPYC, Intel Xeon).", "HSE06 single point, 4 runs (166 atoms): 600 to 848 s each on 16 vCPUs (AMD EPYC, Intel Xeon)."]}